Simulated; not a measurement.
{"formula": "Na2TlUCl6", "space_group": "R3", "property": "refractive index and optical absorption", "method": {"name": "r²SCAN+U by independent particles, moved to HSE06's gap, without excitons, local fields, phonons or spin–orbit coupling", "program": "dft", "known_error": "We have no test on magnets, and in our tests on 54 other crystals with direct gaps over 1.2 eV, it missed the refractive index measured below the gap by 3% on average."}, "notes": ["In a magnet one shift for all transitions is crude, and those within an ion's own shell, which colour many such crystals, are missing. With Tl and uranium, spin–orbit coupling could lower the edge by anything from almost nothing to about 1.2 eV, and no value from this spectrum is corrected for that. If p, d or f levels of Tl and uranium form a band edge, spin–orbit coupling mixes them, which can brighten a weak or forbidden transition, though not one that parity forbids. r²SCAN+U misplaces the f levels of uranium, so the transitions from or to them are unreliable.", "Spin–orbit coupling, which is left out, splits a partly filled f shell, and may change the gap and this spectrum markedly.", "The onsets share the error of HSE06's gap. We have no test on such magnets, and in our tests on four magnetic dioxides of actinides HSE06 missed the measured gap by 0.3 eV on average.", "Coordinates of k are in the reciprocal axes of the conventional cell.", "The remaining notes are on the crystal's structure and ground state.", "The ground state's moments on uranium are the spins alone, without the orbital moments that spin–orbit coupling brings. The real moments on uranium, and their order, may be quite different, or they may vanish.", "In our tests on UO₂, CeO₂ and CeF₃, the gap in r²SCAN+U was about 1 to 3 eV too narrow (against the measured gaps in Chen and Kaltsoyannis, J. Phys. Chem. C 126, 11426, 2022; Lukens et al., Chemical Science, 2023; and Itoh et al., Journal of Luminescence, 2009).", "With spin–orbit coupling a gap in r²SCAN+U is usually too narrow, so it needn't be nearer the real one than the gap without.", "r²SCAN+U can choose the wrong magnetic order, or give one to a crystal that really has none."], "caution": "The crystal's structure or ground state is in some doubt; see the notes after the results.", "structure": {"cell": {"a": 7.254, "c": 19.446}, "sites": [["Na", "3a", 0, 0, 0], ["Na", "3a", 0, 0, 0.4871], ["Tl", "3a", 0, 0, 0.2061], ["U", "3a", 0, 0, 0.686], ["Cl", "9b", 0.0118, 0.3468, 0.7521], ["Cl", "9b", 0.0203, 0.602, 0.2574]], "relaxed_in": "r²SCAN+U (U = 1 eV on uranium)", "starting_structure": "a calculated one from the Alexandria database"}, "values": {"refractive_index_at_long_wavelengths": 1.75, "electronic_permittivity": 3.08, "refractive_index_at_589_nm": 1.8, "refractive_index_at_589_nm_by_polarisation": {"across c": 1.8, "along c": 1.79}, "birefringence_at_long_wavelengths": 0.011, "birefringence_at_589_nm": 0.011, "abbe_number": 20, "onset_of_direct_absorption_at_1_per_μm_eV": 3.24, "onset_above_band_gap_eV": 0.11, "onset_of_direct_absorption_at_10_per_μm_eV": 3.59, "direct_absorption_at_589_nm_per_μm": 0, "efficiency_of_an_ideal_solar_cell_0.5_μm_thick_by_direct_absorption_percent": 2.5}, "ground_state": {"method": "r²SCAN+U", "program": "dft", "energy_above_hull_meV_per_atom": 43, "magnetic_order": "ferromagnetic", "kind_of_order_is_decided_in_this_method": false}, "notes_on_the_results": {"notes": ["Every transition is moved up by 0.65 eV, which makes the least direct gap 3.18 eV, as in HSE06. The band gap in HSE06 is 3.13 eV, and without a phonon or the flip of a spin nothing is absorbed between the two.", "The transition across r²SCAN+U's least direct gap, at the zone-boundary point k = (0, 0, 1.5), is weak: its Kane energy 2|p|²/m is 0.02 eV, as a mean over polarisations (0.00 across c and 0.07 along c). That is summed over the 3 transitions within about 0.03 eV of the lowest. The first transition at that point whose mean Kane energy is 1 eV or more lies 2.44 eV higher.", "The polarisations' onsets lie close together: their spread, from where one reaches 1 per μm to where all do, is 0.01 eV.", "Up to 10 eV, the mean ε₂, smoothed by 0.1 eV, has peaks of 0.98 at 3.6 eV, 2.0 at 6.1 eV and 4.4 at 7.5 eV.", "Sunlight (AM1.5G) offers 1.2 mA/cm² above the band gap of 3.13 eV, of which a film 500 nm thick on a mirror, with no reflection at its front, absorbs 1.0. With only the radiative loss of a perfect absorber with that gap, a film's efficiency would be 2.5%.", "The remaining notes are on the crystal's structure and ground state.", "The magnetic order is undecided, since the lowest states are too close to rank with confidence. The spins lie 7.3 Å or more apart and hardly couple, so they would be paramagnetic at all but the lowest temperatures."]}, "run_times": {"this_property": ["HSE06 single point with band energies, 2 runs (10 atoms, 3×3×3 k-mesh, bands at 5 k-points, spin-polarised): 2.2 to 3.0 min each on 16 vCPUs.", "PBEsol+U single point, 4 runs (10 atoms, 2×2×2 k-mesh, spin-polarised): 9 to 75 s each on 4 vCPUs (Intel Xeon), summing to 3.5 min.", "PBEsol+U search for the lowest filling of the orbitals (10 atoms, 2×2×2 k-mesh, spin-polarised, light settings): 73 s on 4 vCPUs (Intel Xeon).", "r²SCAN+U single point with independent-particle optics, 2 runs (10 atoms, 150 k-points, spin-polarised): 95 s (1 k-point for the optics, 35 empty bands) and 3.3 min (65 empty bands, k·p interpolation between the k-points) on 16 vCPUs.", "Together these used 3.0 vCPU-hours."]}}